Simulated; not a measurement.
{"formula": "GaAlAs2", "space_group": "R3m", "property": "quasiparticle band gap", "method": {"name": "G₀W₀ from r²SCAN, without phonons or spin–orbit coupling, but for the values that name the coupling", "program": "dft", "known_error": "In our tests on 44 semiconductors without heavy atoms, none an oxide, G₀W₀ from r²SCAN missed the measured band gap by 0.15 eV on average, and was more often too wide."}, "notes": ["For the gap with spin–orbit coupling, each band edge is moved as the coupling moves it in r²SCAN.", "The DFT code gives the quasiparticle levels, and our own scripts extrapolate them in plane waves and k-points and interpolate them onto a denser mesh of k-points."], "values": {"band_gap_eV": 1.92, "gap_type": "direct", "valence_top_at": "Γ", "conduction_bottom_at": "Γ", "least_direct_gap_eV": 1.92, "numerical_error_eV": 0.06, "quasiparticle_weight_at_valence_top": 0.78, "quasiparticle_weight_at_conduction_bottom": 0.79, "gap_between_the_same_states_in_r²SCAN_eV": 1.34, "gap_between_the_same_states_with_bare_exchange_eV": 6.5, "band_gap_with_spin_orbit_eV": 1.82, "least_direct_gap_with_spin_orbit_eV": 1.82}, "structure": {"cell": {"a": 4.012, "c": 19.652}, "sites": [["Ga", "3a", 0, 0, 0], ["Al", "3a", 0, 0, 0.4995], ["As", "3a", 0, 0, 0.125], ["As", "3a", 0, 0, 0.6247]], "relaxed_in": "r²SCAN", "starting_structure": "a calculated one from the Materials Project"}, "ground_state": {"method": "r²SCAN", "program": "dft", "energy_above_hull_meV_per_atom": 3, "band_gap_eV": 1.34, "magnetic_order": "none"}, "notes_on_the_results": {"notes": ["On 196 k-points, with the screening and the empty bands cut off at 100 eV, G₀W₀'s gap is an unconverged 1.95 eV. Extrapolating the mesh, from 128 and 196 points, changes that by +0.02 eV. Extrapolating the basis, by runs with harder PAW files and cutoffs of up to 400 eV on a coarser mesh, and by a remainder that is fitted to higher cutoffs in small cells, changes it by −0.05 eV. The numerical error is about ±0.06 eV, mostly from the basis."]}, "run_times": {"this_property": ["G₀W₀@r²SCAN quasiparticle energies with their ground state, 5 runs (4 atoms): from 6 s (4 k-points, 230 bands, 100 eV screening cutoff) to 39 s (4 k-points, 1,690 bands, 400 eV screening cutoff) on 4 vCPUs (Intel Xeon), summing to 1.7 min.", "G₀W₀@r²SCAN quasiparticle energies with their ground state (4 atoms, 196 k-points, 230 bands, 100 eV screening cutoff): 31 s on 16 vCPUs (Intel Xeon).", "r²SCAN single point with band energies (4 atoms, 108 k-points, bands at 42 k-points): 7 s on 4 vCPUs (Intel Xeon).", "r²SCAN+SOC single point with band energies (4 atoms, 108 k-points, with a search for the band edges over many further k-points): 9 s on 4 vCPUs (AMD EPYC 9R45).", "Together these used 16 vCPU-minutes."]}}